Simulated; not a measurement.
{"formula": "BaLa2BeO5", "space_group": "P2_1/c", "property": "orbital make-up of the electronic states", "method": {"name": "r²SCAN, with Löwdin's projections of the states", "program": "our DFT code", "known_error": "In our tests on 61 crystals, our DFT code and VASP agreed within 0.05 eV on a centre and 1 point on a share nine times in ten, but another choice of orbitals often changes a share by 10 to 60% of itself, and typically moves a centre by 0.1 eV, or by 0.3 for an early metal's d and 0.7 for a metal's p."}, "notes": ["Our DFT code projects the states on free atoms' orbitals, made orthogonal by Löwdin's method, and our own script averages over energy, so counts and shares are approximate.", "A shell's centre is the mean energy of the middle 80% of its filled states, over all its element's atoms, and its marks are the means around their 10% and 90% points. Its count includes its share of the bonds, so a formally empty shell has one too.", "What a shell has below the lowest energy that is counted, as in the 2s bands of N, O and F, is left out, so its count can be short.", "Energies are from the valence-band top, and states are counted down to −12 eV, or −17 for Ba 5p. A shell may have gaps between its marks, so its centre is a mean and needn't be a level. Weight in a distant band can pull a mark far out, and the centre too.", "The shares of the highest filled and the lowest empty state are means over any states that are degenerate with them. Those within 0.3 eV can differ, since a flatter band nearby can outweigh that state.", "The rest of the states lies in shells that aren't named, such as most elements' outer s, or in no orbital, as between the atoms. Most metals' empty p shells aren't projected on, so their neighbours' counts and shares take in part of that weight.", "The empty d shell of Ba is projected on for the shares, and not for the counts.", "The d shells of Ba and La are wide enough to take in part of the neighbours' states, so their weight in the filled states can be too high.", "The f shell of La is empty in the free atom, so its count is mixed in from other states, and its weight in the filled states depends much on the projection.", "r²SCAN puts the empty f levels of La too low, so their share of the lowest empty states can be too high.", "These states are calculated without spin–orbit coupling, which would split Ba 5p.", "The remaining notes are on the crystal's structure and ground state.", "The gap in r²SCAN is typically 20 to 30% too narrow, by our tests."], "structure": {"cell": {"a": 7.508, "b": 6.819, "c": 9.905, "beta": 90.69}, "sites": [["Ba", "4e", 0.0196, 0.0825, 0.3276], ["La", "4e", 0.2539, 0.5915, 0.4774], ["La", "4e", 0.4764, 0.083, 0.3246], ["Be", "4e", 0.259, 0.1922, 0.5969], ["O", "4e", 0.0702, 0.1938, 0.0629], ["O", "4e", 0.2747, 0.5159, 0.011], ["O", "4e", 0.275, 0.1315, 0.766], ["O", "4e", 0.2819, 0.6656, 0.7166], ["O", "4e", 0.4388, 0.1825, 0.0645]], "relaxed_in": "r²SCAN", "starting_structure": "a measured one from the Crystallography Open Database"}, "values": {"filled_shells": {"Ba 5p": {"electrons_per_atom": 5.8, "centre_eV": -10.68, "lower_mark_eV": -11.1, "upper_mark_eV": -9.2}, "La 5d": {"electrons_per_atom": 1.2, "centre_eV": -2.1, "lower_mark_eV": -3.6, "upper_mark_eV": -0.9}, "La 4f": {"electrons_per_atom": 0.2, "centre_eV": -1.24, "lower_mark_eV": -2.9, "upper_mark_eV": -0.4}, "O 2p": {"electrons_per_atom": 4.9, "centre_eV": -1.55, "lower_mark_eV": -3.2, "upper_mark_eV": -0.5}}, "shares_within_0.3_eV_of_the_valence_band_top_percent": {"O 2p": 92, "La 4f": 2, "La 5d": 1, "Ba 5d": 1, "the rest": 4}, "shares_within_0.3_eV_of_the_conduction_band_bottom_percent": {"La 5d": 36, "La 4f": 26, "Ba 5d": 25, "O 2p": 7, "the rest": 6}, "shares_of_the_highest_filled_state_percent": {"O 2p": 94, "La 4f": 1, "Ba 5d": 1, "the rest": 3}, "shares_of_the_lowest_empty_state_percent": {"Ba 5d": 37, "La 5d": 35, "La 4f": 12, "O 2p": 6, "the rest": 10}}, "ground_state": {"method": "r²SCAN", "program": "our DFT code", "energy_above_hull_meV_per_atom": 0, "magnetic_order": "none"}, "notes_on_the_results": {"notes": ["The highest energy at which Ba 5p holds most of the states is −10.26 eV, and the next band begins 6.05 eV above that."]}, "run_times": {"this_property": ["Our DFT code, r²SCAN single point with density of states, 2 runs (36 atoms, 48 k-points, 384-point k-mesh for the density of states): 1.8 to 2.2 min each on 16 vCPUs (AMD EPYC).", "Of these, the runs added for the analysis of the shells (methods run: r²SCAN) used 29 vCPU-minutes.", "Of these, the runs added for the analysis of the band edges (methods run: r²SCAN) used 35 vCPU-minutes.", "A calculation may also rest on runs that weren't added for it."]}}